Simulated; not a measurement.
{"material": "amorphous SiO₂/largely crystalline HfO₂ with an oxide layer of 75% Na and 25% Tb", "family": "dipole layers between amorphous silica and largely crystalline hafnia", "design": {"dopant": "Na", "codopant": "Tb", "share": 25}, "added_cations_1e14_per_cm2": {"Na": 5.44, "Tb": 1.81}, "method": "Learned potentials made this structure. NEP89 quenched the two films, and PET-MAD relaxed them, and then, with every mass set to 25 u, melted the middle of the stack at 5000 K, held it at 3200 K for 4.5 ps, cooled it to 1400 K in 9 ps and then to 100 K, and relaxed it. r²SCAN in our DFT code at 500 eV (PAW, Γ point, dipole correction) then relaxed it for up to 12 steps, towards 0.12 eV/Å. Atoms tagged 0 stayed where the potentials put them, and those tagged 2 moved as one body. The undoped stacks' and crystalline oxides' values were calculated beforehand in our DFT code, with the same PAW files. A threshold shift is the vacuum step of a blank, which is the same stack with a layer of HfO₂, less this stack's. The learned potential is poor for open 4f shells, so it melted Y in place of Tb, and only the DFT relaxation tells the two apart. There Tb is trivalent, with its 4f electrons held in the core, so their levels are left out of the gap.", "check_against_measurements": {"summary": "This method missed its check against measured shifts twice. At first, against the stack with no layer, only three of La, Al, Y, Mg and Sc had the right sign, where four were asked. The blank was brought in after that, and Ti, Ta, Sr and three lanthanides were tried, the last with Y standing in for them in the melt. Differences between layers were then 0.32 V off (root mean square), where 0.25 was allowed and predicting no change gives 0.44. Against the blank, ten of the 11 shifts were too negative, and two of the three measured as positive weren't reproduced. The most negative shift was about twice the largest reported for it, and for the four new elements with negative measured shifts, differences were no better than predicting none. So the check supports a large change's direction, and not its size. Most measured doses are unknown, and two values are inferred from abstracts. The other elements, and the gap, thickness and energy, are unchecked.", "properties": {"threshold shift": {"bar": "missed, with differences between layers 0.32 V off, where 0.25 was allowed and predicting no change gives 0.44, and two of three measured positive shifts not reproduced", "least_change_taken_as_resolved": "0.75 V"}}}, "limits": "There is no silicon channel, gate metal or fixed charge, and the layer was put at the interface by hand. The potentials have no explicit long-range electrostatics. PET-MAD's energies favour large dipoles more than r²SCAN's do, so it probably exaggerates differences between layers. The slab's free faces can set its gap. The melt's height is fixed by an assumed volume for each oxide, which the added thickness mostly repeats.", "caution": "Some of these results are doubtful; see the notes after them.", "zero_of_the_shifts": "The blank only adds HfO₂ to HfO₂, which should shift nothing, yet its vacuum step lies 0.26 ± 0.05 V from that of the stack with no layer, for an unknown cause. So the zero of these shifts is unsure by about that much, and those from the blank were mostly more negative than the measured ones.", "cells": 126, "threshold_shift_V": {"mean": -1.317, "standard_error": 0.083}, "added_thickness_angstrom": {"mean": 1.817, "standard_error": 0.025}, "slab_gap_r2SCAN_plus_HSE06_opening_eV": {"mean": 4.673, "standard_error": 0.06}, "energy_per_cation_from_crystalline_oxide_eV": {"mean": -1.017, "standard_error": 0.029}, "single_cells_shifts_V": [-1.08, -1.19, -0.76, -3.41, -2.6, -0.39, 0.17, -2.76, -1.22, -1.96, -1.99, -1.42, -0.99, -1.25, -2.42, -0.96, -1.86, -1.75, -1.33, -1.39, -3.38, 0.03, -1.74, -3.01, -1.15, -0.83, -2.02, -1.05, -1.42, -0.75, -0.97, -2.88, -1.22, -0.28, -1.23, -0.98, -0.39, -0.76, -1.92, -1.34, -3.64, -0.84, -1.47, -1.46, -1.87, -1.1, -0.9, -1.72, 0.05, -0.37, -0.91, -1.23, -1.02, -0.52, 0.02, 0.44, -0.98, -0.82, -1.15, -2.79, -0.39, -1.38, -0.57, -1.83, -1.42, -2.03, 0.2, 0.08, -0.68, -1.24, -1.14, -0.74, -1.72, -0.64, 1.25, -0.6, -2.86, -0.61, -1.57, -1.64, -2.08, -1.25, -2.95, -1.85, -1.67, 0.12, -1.79, -0.35, -0.45, -2.35, -0.1, -0.8, 1.26, -2.27, -1.51, -1.53, -1.76, -1.22, -1.55, -1.02, -2.52, -2.75, 0.04, -4.15, -1.77, -1.34, -2.11, -0.89, -0.78, -0.67, -1.62, -2.59, -2.01, -1.88, -2.41, -0.97, -1.29, -2.08, -0.36, -0.82, 0.64, -1.31, -1.57, -1.9, -2.01, -2.09], "report": "Means over 126 cells, each ± its standard error. Learned potentials melted, quenched and relaxed them, and r²SCAN relaxed their middles further.\nLeft out: 1 because the gap was under 0.2 eV; 1 because an atom of the melt reached an outer face.\nThreshold shift from the blank: −1.32 ± 0.08 V. Single cells scatter by 0.94 V, with quartiles of −1.87, −1.25 and −0.77 V.\nThat is a dipole of −0.48 ± 0.03 D for each added cation, counted positive where the hafnia's side is positive.\nFrom the stack with no layer, the shift would be −1.06 ± 0.09 V. The check against measurements didn't settle which zero is better.\nFormal ionic charges on the same atoms, with no electronic screening, would give −1.71 ± 0.28 V from the blank.\nIn 4 of the cells, HSE06 at fixed atoms moves the shift by −0.03 ± 0.02 V. That isn't included.\nNo measured shift was compared for Na.\nNo measured shift was compared for Tb.\nNa: effective coordination number 4.0, with Na–O bonds of 2.37 Å. Of its oxygens, 63% also bind Si and 50% Hf. Its depths have a standard deviation of 2.4 Å.\nTb: effective coordination number 5.2, with Tb–O bonds of 2.26 Å. Of its oxygens, 46% also bind Si and 62% Hf. Its depths have a standard deviation of 1.7 Å.\nAgainst the stack with no layer, Si–O–Si bridges change by −1.0 ± 0.2 a cell, and oxygens on just one Si by +2.3 ± 0.3. Against the blank, whose HfO₂ itself opens about two bridges, they change by +1.0 ± 0.2 and −1.8 ± 0.4.\nThickness added to the stack with no layer: +1.82 ± 0.03 Å. The melt was held 1.89 Å taller, by an assumed 26.0 Å³ for each added cation with its oxygen, so this thickness mostly repeats an input.\nGap of the whole slab: 4.67 ± 0.06 eV, against 5.10 in the blank. It is r²SCAN's mean of 3.69 eV, plus the 0.99 eV that HSE06 adds in 4 of the cells.\nIn r²SCAN the highest filled state lies 94% on O, with 36% in the two unmelted outer layers. In r²SCAN the lowest empty state lies 57% on O, 20% on Hf, 15% on Si, 6% on Na, with 55% in the two unmelted outer layers. A state's shares are as our DFT code divides it among the atoms, and another division would give other shares.\nEnergy to take in a cation from Na₂O (space group 225, relaxed in r²SCAN in VASP) and Tb₂O₃ (space group 206, relaxed in r²SCAN in VASP): −1.02 ± 0.03 eV. It includes what the fast quench leaves in the glass.\nThe learned potential is poor for open 4f shells, so it melted Y in place of Tb, and only the DFT relaxation tells the two apart. There Tb is trivalent, with its 4f electrons held in the core, so their levels are left out of the gap.\nr²SCAN's root mean square force on the melted atoms was 0.29 eV/Å before it relaxed them. The largest force left in a cell has a median of 0.10 eV/Å, and is at most 1.04.", "notes_on_the_results": {"known_limit": "Where our DFT code holds a lanthanide's 4f shell in the core, it uses pslibrary's PAW files with an added f projector. That projector was set by agreement with VASP, so a repeat in VASP isn't wholly independent. "}, "run_times": ["melt and quench of 2 cells with the learned potential PET-MAD, 64 runs (158 atoms): 2,491 to 6,196 s each on 4 vCPUs (AMD EPYC, Intel Xeon).", "r²SCAN relaxation in our DFT code, 127 runs (158 atoms): 100 to 1,220 s each on 16 vCPUs (AMD EPYC, Intel Xeon).", "HSE06 single point in our DFT code, 4 runs (158 atoms): 748 to 918 s each on 16 vCPUs (Intel Xeon)."]}